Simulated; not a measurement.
{"formula": "Zn4Al", "space_group": "I4/m", "property": "orbital make-up of the electronic states", "method": {"name": "r²SCAN, with Löwdin's projections of the states", "program": "our DFT code", "known_error": "In our tests on 61 crystals, our DFT code and VASP agreed within 0.05 eV on a centre and 1 point on a share nine times in ten, but another choice of orbitals often changes a share by 10 to 60% of itself, and typically moves a centre by 0.1 eV, or by 0.3 for an early metal's d and 0.7 for a metal's p."}, "notes": ["Our DFT code projects the states on free atoms' orbitals, made orthogonal by Löwdin's method, and our own script averages over energy, so counts and shares are approximate.", "A shell's centre is the mean energy of the middle 80% of its filled states, over all its element's atoms, and its marks are the means around their 10% and 90% points. Its count includes its share of the bonds, so a formally empty shell has one too.", "In our tests against measurement (in arXiv:1505.05245 and arXiv:2007.11150), r²SCAN put the d states of Zn and Cd 1.6 to 3.2 eV too high.", "Energies are from the Fermi level, and states are counted down to −17 eV. A shell may have gaps between its marks, so its centre is a mean and needn't be a level. Weight in a distant band can pull a mark far out, and the centre too.", "Densities of states are of both spins, and are converged to about 5%, except beside narrow peaks and in dips. Those at the Fermi level are averaged over about 0.1 eV, so beside a steep edge they take in its tail."], "caution": "Some of these results are doubtful; see the notes after them.", "structure": {"cell": {"a": 6.157, "c": 3.895}, "sites": [["Zn", "8h", 0.199, 0.4009, 0], ["Al", "2a", 0, 0, 0]], "relaxed_in": "r²SCAN", "starting_structure": "a calculated one from the Alexandria database"}, "values": {"filled_shells": {"Zn 3d": {"electrons_per_atom": 10.0, "centre_eV": -7.9, "lower_mark_eV": -8.5, "upper_mark_eV": -7.4}, "Al 3p": {"electrons_per_atom": 3.4, "centre_eV": -4.24, "lower_mark_eV": -8.6, "upper_mark_eV": -0.9}}, "states_at_the_fermi_level_per_eV_per_atom": 0.28, "mean_states_per_eV_per_atom_in_ranges_from_the_fermi_level": {"−1.5 to 0 eV": 0.3, "−0.3 to 0 eV": 0.29, "0 to 0.3 eV": 0.27, "0 to 1.5 eV": 0.27}, "shares_at_the_fermi_level_percent": {"Al 3p": 24, "Zn 3d": 3, "the rest": 73}, "states_at_the_fermi_level_per_eV_per_atom_of_its_element": {"Zn 3d": 0.011, "Al 3p": 0.34}}, "ground_state": {"method": "r²SCAN", "program": "our DFT code", "energy_above_hull_meV_per_atom": 38, "magnetic_order": "none"}, "notes_on_the_results": {"notes": ["Within 1.5 eV of the Fermi level the density of states, per eV and atom and averaged over about 0.1 eV, is highest (0.32) at −1.20 eV. Within 1.5 eV of the Fermi level it is lowest (0.25) at +1.25 eV.", "The rest of the states lies in shells that aren't named, such as most elements' outer s, or in no orbital, as between the atoms. At the Fermi level it is so large that the named shells are a poor description. Most metals' empty p shells aren't projected on, so their neighbours' counts and shares take in part of that weight.", "The remaining notes are on the crystal's structure and ground state.", "The crystal's relaxation began in space group C2/m with 5 atoms in the primitive cell, and ended within 0.03 Å of the higher symmetry of space group I4/m.", "Another structure of this formula, one from Alexandria in space group R-3m, lies 9 meV per atom below the crystal."]}, "run_times": {"this_property": ["Our DFT code, r²SCAN single point with density of states (5 atoms, 11×11×11 k-mesh, 20×20×20 k-mesh for the density of states): 25 s on 16 vCPUs (AMD EPYC)."]}}